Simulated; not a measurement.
{"formula": "Bi2MgO5", "space_group": "Pbca", "property": "point defect", "of": {"defect": "Cl on O's site", "site": ["O", "8c", 0.1871, 0.5512, 0.4811]}, "method": {"name": "DD-RSH-CAM supercell at one k-point, with the atoms held where r²SCAN left them after a search in PBEsol, and corrected for its size", "program": "VASP 6.6.1, with our DFT code for the band gap and the permittivities, and pydefect 0.10.1 for the correction", "known_error": "Seventeen donors' levels were 0.19 eV from measured ones on average, but the six deeper than 0.1 eV were 0.4 off and the worst 1.7."}, "notes": ["Only the nearest neighbours are listed, so longer bonds may be left out.", "In our tests on nine oxides of Zn, Cd or main-group metals, DD-RSH-CAM's gap was always wider than the measured one, by 0.7 eV on average. So this gap may be too wide, and levels may lie nearer one edge or both than is given."], "caution": "Some of these results are doubtful; see the notes after them.", "values": {"host_band_gap_eV": 2.39, "stable_charges": null, "transition_levels": [{"charges": "+1/-1", "above_valence_band_eV": null, "below_conduction_band_eV": null}]}, "structure": {"cell": {"a": 5.506, "b": 16.031, "c": 10.122}, "sites": [["Bi", "8c", 0.1134, 0.2478, 0.137], ["Bi", "8c", 0.1042, 0.0648, 0.8834], ["Mg", "8c", -0.053, 0.5987, 0.1438], ["O", "8c", 0.0262, 0.6797, 0.6889], ["O", "8c", 0.1049, 0.5119, 0.7694], ["O", "8c", 0.1806, 0.6353, 0.0058], ["O", "8c", 0.1871, 0.5512, 0.4811], ["O", "8c", 0.3197, 0.1699, 0.2714]], "relaxed_in": "r²SCAN", "starting_structure": "a calculated one from the Materials Project"}, "ground_state": {"method": "r²SCAN", "program": "our DFT code", "energy_above_hull_meV_per_atom": 34, "magnetic_order": "none"}, "notes_on_the_results": {"notes": ["Charges from +1 to −1 were calculated, in a supercell of 128 atoms whose images lie 11.0 Å apart. There, at one mean-value k-point, away from Γ, VASP relaxed 13 defect structures with PBEsol, and then, with r²SCAN, the best at each charge that the defect held. A relaxation stops, often at its first step in the second functional, once it is predicted to gain under 4 meV more in the first or 8 meV in the second, and that gain is counted. One that runs out of steps may have up to 50 meV left. The size correction (after Kumagai and Oba) uses a static permittivity of 16 to 22 by axis. Of three sites it is on the one that is lowest at a charge of +1, by 0.02 and 0.41 eV in PBEsol. Its other charges were started only there, and on another site its levels may differ. Of the five sites that O has, only three were calculated.", "VASP then ran DD-RSH-CAM on two of the defect's structures and on the perfect cell, with the atoms held. Those are the states that were stable in r²SCAN or might become so, and the hybrid hasn't tested any other charge. The valence-band top is the perfect cell's highest level, moved by r²SCAN's step from its k-point to the true top, and the gap of 2.4 eV is DD-RSH-CAM's by our DFT code. These values leave out spin–orbit coupling, which hardly changes the ground state's gap. DD-RSH-CAM's share of exact exchange falls from 100% at short range to 19% at long range, which is the inverse of the crystal's electronic permittivity, and is half way between at 0.4 Å.", "As the Fermi level rises through the gap, the defect's charge seems to go from +1 to −1. (+1/−1) isn't settled: at a charge of 0, the search for a trapped electron found only one that has at most a quarter of its orbital on any one atom, and whose depth this method can't give. Whatever that state's energy, the charges +1 and −1 cross 1.96 eV above the valence-band top and 0.43 eV below the conduction-band bottom, so the donor level is at least that deep. The charge of −1 may not be stable at all, since the state at a charge of 0 may lie lower.", "Counting from the valence-band top, the study from r²SCAN's energies, in HSE06's gap of 1.7 eV, has (+1/−1) unsettled at 1.53 eV. Not all of that study's levels are settled.", "At a charge of +1, it has 1 Mg at 2.42 Å, 2 Bi at 2.68 to 2.72 Å and 3 O at 2.84 to 2.89 Å, where O had 1 Mg at 2.06 Å, 2 Bi at 2.12 to 2.16 Å and 3 O at 2.63 to 3.07 Å, and lies 0.5 Å off the site. At a charge of −1, it has 1 Mg at 2.41 Å, 2 Bi at 2.67 to 2.91 Å and 2 O at 2.80 Å, where O had 1 Mg at 2.06 Å and 2 Bi at 2.12 to 2.16 Å, and lies 0.7 Å off the site.", "At a charge of −1, DD-RSH-CAM leaves a force of 0.7 eV/Å, net of any in the perfect cell, on an atom, so that state might gain up to some tenths of an eV by relaxing.", "The remaining notes are on the crystal's structure and ground state.", "The crystal's relaxation moved far from the starting structure.", "At its size, the gap in r²SCAN is typically 20 to 40% too narrow, by our tests, and can be under half the real one."]}, "run_times": {"this_property": ["Our DFT code, r²SCAN DFPT permittivity and Born charges with their ground state (64 atoms, 30 k-points, further k-points of its own for the field's response): 3.1 min on 16 vCPUs (AMD EPYC).", "Our DFT code, RPA@r²SCAN dielectric matrix at one q-point with its ground state (64 atoms, 2 k-points, 3,727 empty bands, 100 eV screening cutoff): 5.5 min on 16 vCPUs (AMD EPYC).", "Our DFT code, DD-RSH-CAM single point (64 atoms, 8 k-points): 2.8 min on 32 vCPUs (AMD EPYC).", "Our DFT code, DD-RSH-CAM's screened stand-in single point with band energies (64 atoms, 8 k-points, bands at 1 k-point): 6.0 min on 32 vCPUs (AMD EPYC).", "Our DFT code, r²SCAN single point (64 atoms, 12 k-points): 30 s on 4 vCPUs (Intel Xeon Platinum 8488C).", "Our DFT code, HSE06 single point with band energies (64 atoms, 8 k-points, bands at 1 k-point): 5.0 min on 32 vCPUs (AMD EPYC).", "Our DFT code, r²SCAN single point with band energies (64 atoms, 30 k-points, bands at 4 k-points): 49 s on 4 vCPUs (Intel Xeon 6975P-C).", "Our DFT code, r²SCAN DFPT Γ-point phonons, permittivity and Born charges with their ground state (64 atoms, 30 k-points, further k-points of its own for the field's response): 24 min on 16 vCPUs (AMD EPYC).", "pydefect, finite-size charge corrections, 24 runs: 2 to 5 s each on 4 vCPUs, summing to 64 s.", "Its runs, timed or not, include those on the perfect crystal, and the semilocal search for the defect's structures."]}}